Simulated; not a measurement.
{"formula": "CaSc2Rh3", "space_group": "P4/mmm", "property": "optical response and colour of a metal", "method": {"name": "r²SCAN", "program": "dft", "known_error": "In our tests on 21 metals, its reflectance near 633 nm missed the measured one by 4 percentage points in the median, but by 19 to 28 in copper, TiN and AuAl₂, and in an earlier test by 38 in VN."}, "notes": ["The spectrum is that of independent particles, without local fields or spin–orbit coupling. The free electrons' damping isn't calculated, but taken as 0.1 eV. The transitions between bands are smeared by 0.1 eV, and their lifetimes, which would smooth peaks and dips, are left out.", "A reflectance is a flat surface's at normal incidence, and the colour is that of its mirror reflection in daylight. They and ε are means over polarisations. The film is free-standing and has that mean ε, and the sunlight is AM1.5G. The sphere is far smaller than the wavelength, and a value for a range is a mean over photon energy. The dip is the lowest clear local minimum from 390 to 750 nm, and its place is only rough.", "The lowest plasmon is taken as the first energy at which ε₁ rises through zero with an ε₂ under 2, or under 5 if that zero is sharp. The strongest peak of energy loss can lie far higher. Over 8 eV ε₁ often grazes zero, so the plasmon can be many eV wide, and another zero could have counted. Its energy hasn't been tested against measurement."], "structure": {"cell": {"a": 3.239, "c": 10.03}, "sites": [["Ca", "1a", 0, 0, 0], ["Sc", "2g", 0, 0, 0.3385], ["Rh", "1d", 0.5, 0.5, 0.5], ["Rh", "2h", 0.5, 0.5, 0.1931]], "relaxed_in": "r²SCAN", "starting_structure": "a calculated one from the Alexandria database"}, "values": {"unscreened_plasma_energy_of_free_electrons_eV": 5.38, "least_unscreened_plasma_energy_over_polarisations_eV": 5.25, "polarisation_of_plasmon_and_onset": "none, as they are those of the mean ε", "lowest_plasmon_eV": 10.74, "interband_onset_eV": null, "reflectance_percent": {"450 nm": 30, "550 nm": 50, "633 nm": 60, "650 nm": 61}, "permittivity_at_633_nm": {"ε1": -6.6, "ε2": 10}, "dip_in_reflectance": {"wavelength_nm": 420, "reflectance_percent": 27}, "interband_ε2": {"0.5 eV": 64, "0.75 eV": 37, "1 eV": 38, "1.25 eV": 24, "1.5 eV": 15, "2 eV": 9.5, "3 eV": 5.9, "5 eV": 11}, "plasmonic_quality_−ε1/ε2_at_633_nm": 0.66, "colour_CIELAB": {"L*": 76, "a*": 1, "b*": 23, "C*": 23}, "sunlight_absorbed_by_an_opaque_piece_percent": 38, "daylight_through_a_10_nm_film_percent": 45, "width_of_hyperbolic_range_eV": 0.0, "absorption_of_a_small_sphere_in_water_um2_per_um3": {"400 to 700 nm": 27, "700 to 1350 nm": 5.2}, "mean_interband_ε2_from_800_to_2500_nm": 33}, "ground_state": {"method": "r²SCAN", "program": "dft", "energy_above_hull_meV_per_atom": 3, "magnetic_order": "none"}, "notes_on_the_results": {"notes": ["The free electrons' plasma energy is 5.38 eV (5.3 across c and 5.6 along c). The mean ε₁ first rises through zero at 2.61 eV, but with an ε₂ of 6.2 that is too damped to count as a plasmon. The lowest zero that is sharp, or has little loss, is the plasmon at 10.74 eV.", "Up to 8 eV, the mean ε₂ of the transitions between bands has a local peak of 16 at 4.5 eV. It is already over 1 at 0.3 eV, the lowest energy that is looked at, so no onset is given. A clear window, in which it stays under 1 just above the plasmon, is looked for only where the plasmon lies under 5 eV.", "At 633 nm, depending on the polarisation, it reflects 61% across c and 57% along c, a contrast of 4 points.", "Between 0.5 and 5 eV, a small sphere of it in water absorbs with its most prominent peak at 2.49 eV, where its cross-section for each volume is 36 μm² per μm³ and ε is −1.3 + 6.5i for the polarisation that absorbs most. By 5 eV that cross-section has risen further, to 47. The sphere's plasmon needs ε₁ near −3.5 and a small ε₂.", "From 4.45 eV to 4.56 eV, ε₁ is negative for one polarisation and positive for another. But to count as hyperbolic it has to be larger in size than ε₂ in both, and no such range is 0.05 eV wide. Within that stretch it comes nearest at 4.52 eV, where ε is −1.5 + 15i across c and 2.0 + 18i along c."]}, "run_times": {"this_property": ["r²SCAN single point with independent-particle optics (6 atoms, 588 k-points, 62 empty bands): 29 min on 4 vCPUs (AMD EPYC)."]}}